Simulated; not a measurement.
{"formula": "La2AgGaSe5", "space_group": "Cmc2_1", "property": "band gap", "method": {"name": "HSE06, without phonons or spin–orbit coupling, but for the values that name the coupling", "program": "dft", "known_error": "In our tests on 80 compounds of Cu or Ag, HSE06 missed the measured gap by 0.35 eV on average, and was usually too narrow."}, "notes": ["HSE06's band edges were sought on its k-mesh, at points where the ground state's bands lie at or near their edges, and where its own levels pointed to a narrower gap. So a place that symmetry doesn't fix is usually taken from those bands, and is only rough.", "Coordinates of k are in the reciprocal axes of the conventional cell."], "values": {"band_gap_eV": 1.57, "gap_type": "indirect", "valence_top_at": "near k = (0.2, 1, 0)", "conduction_bottom_at": "Γ", "least_direct_gap_eV": 1.69, "least_direct_gap_at": "Γ", "band_gap_with_spin_orbit_eV": 1.55}, "structure": {"cell": {"a": 4.09, "b": 18.306, "c": 11.898}, "sites": [["Ag", "4a", 0, 0.2245, 0], ["La", "4a", 0, 0.1214, 0.3393], ["La", "4a", 0, 0.1277, 0.7219], ["Ga", "4a", 0, 0.4315, 0.5717], ["Se", "4a", 0, 0.0409, 0.9642], ["Se", "4a", 0, 0.2909, 0.348], ["Se", "4a", 0, 0.3157, 0.6658], ["Se", "4a", 0, 0.3671, 0.0267], ["Se", "4a", 0, 0.4979, 0.748]], "relaxed_in": "r²SCAN+rVV10", "starting_structure": "a calculated one from the Alexandria database"}, "ground_state": {"method": "r²SCAN+rVV10", "program": "dft", "energy_above_hull_meV_per_atom": 25, "band_gap_eV": 1.07, "magnetic_order": "none"}, "notes_on_the_results": {"notes": ["The gap with spin–orbit coupling is HSE06's, less the 0.02 eV that the coupling takes from the gap in r²SCAN on this structure."]}, "run_times": {"this_property": ["HSE06 single point with band energies (18 atoms, 60 k-points, bands at 4 k-points): 62 s on 32 vCPUs (AMD EPYC).", "r²SCAN single point, 2 runs (18 atoms): 21 s (24 k-points) and 38 s (80 k-points) on 4 vCPUs (AMD EPYC).", "r²SCAN single point with band energies (18 atoms, 24 k-points, bands at 48 k-points): 20 s on 16 vCPUs (AMD EPYC).", "r²SCAN single point with band energies (18 atoms, 24 k-points, bands at 10 k-points): 24 s on 4 vCPUs (AMD EPYC).", "r²SCAN+SOC single point with band energies (18 atoms, 24 k-points, with a search for the band edges over many further k-points): 2.6 min on 16 vCPUs (AMD EPYC).", "Together these used 86 vCPU-minutes.", "Of these, the runs added for a study of the band edges with spin–orbit coupling (methods run: r²SCAN, r²SCAN+SOC) used 53 vCPU-minutes.", "A calculation may also rest on runs that weren't added for it."]}}